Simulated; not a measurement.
{"formula": "Ca5MgAu6", "space_group": "Immm", "property": "Mössbauer parameters", "of": {"nucleus": "197Au"}, "method": {"name": "r²SCAN", "program": "dft", "known_error": "Those of linear gold(I) were 11 to 38% too small, and those of square-planar gold(III) up to 1.9 mm/s off, most of all where the measured one is near zero."}, "notes": ["Spin–orbit coupling is left out, which can move the gradients at and beside Au. In our tests it moved some heavy elements' by next to nothing, and Bi's in Bi₂Se₃ by over half.", "The line was fitted to shifts from −1.47 to +2.45 mm/s, so one outside that range may be further off."], "caution": "Some of these results are doubtful; see the notes after them.", "structure": {"cell": {"a": 5.086, "b": 7.044, "c": 15.067}, "sites": [["Ca", "2a", 0, 0, 0], ["Ca", "4i", 0, 0, 0.3275], ["Ca", "4j", 0.5, 0, 0.1633], ["Mg", "2d", 0.5, 0, 0.5], ["Au", "4h", 0, 0.2244, 0.5], ["Au", "8l", 0, 0.2664, 0.1579]], "relaxed_in": "r²SCAN", "starting_structure": "a calculated one from the Alexandria database"}, "values": {"sites": {"Au1": {"isomer_shift_mm_per_s": null, "quadrupole_splitting_mm_per_s": -1.57, "Vzz_1e21_V_per_m2": -13.9, "asymmetry": 0.62, "Vzz_axis": "along a"}, "Au2": {"isomer_shift_mm_per_s": null, "quadrupole_splitting_mm_per_s": -0.8, "Vzz_1e21_V_per_m2": -7.49, "asymmetry": 0.08, "Vzz_axis": "along its bonds to Ca and Mg"}}}, "ground_state": {"method": "r²SCAN", "program": "dft", "energy_above_hull_meV_per_atom": 47, "magnetic_order": "none"}, "notes_on_the_results": {"notes": ["The parameters are for atoms at rest. Velocities are for the γ ray of 77.3 keV. The splitting has the sign of eQVzz, for the ground level's tabulated quadrupole moment Q of +547 mb (Stone, IAEA, INDC(NDS)-0833, 2021). A site's number counts its element's sites in the structure's order.", "At Au1 the isomer shift comes out as +5.63 mm/s.", "At Au2 the isomer shift comes out as +6.47 mm/s.", "At Au2, a coarser mesh of k-points changes the quadrupole splitting by 0.10 mm/s.", "By Löwdin's projections in the DFT code, Au1's d orbitals hold 9.74 electrons, and dxy + dx²−y² − (dxz + dyz)/2 − dz² is −0.02, with z along the axis of Vzz; Au2's d orbitals hold 9.72 electrons, and dxy + dx²−y² − (dxz + dyz)/2 − dz² is −0.01, with z along the axis of Vzz. These counts move charge from anions to cations, so they compare only between sites with like neighbours, and to about 0.03 electron. A positive imbalance makes Vzz more positive, but uneven p orbitals, which aren't counted, often outweigh it.", "The isomer shift is against a source in Pt, from the density at the nucleus by a straight line that is fitted to the measured shifts of 12 sites. It misses those by nearly a fifth of their range, so the shift isn't given as a value.", "The remaining notes are on the crystal's structure and ground state.", "The crystal's relaxation began in space group C2/m with 12 atoms in the primitive cell, and ended within 0.03 Å of the higher symmetry of space group Immm."]}, "run_times": {"this_property": ["r²SCAN single point with electric field gradients (12 atoms, 784 k-points): 29 s on 16 vCPUs (Intel Xeon).", "r²SCAN single point with electric field gradients on a coarser k-mesh as a check (12 atoms, 320 k-points): 45 s on 4 vCPUs (Intel Xeon).", "r²SCAN single point (12 atoms, 320 k-points): 23 s on 16 vCPUs (AMD EPYC).", "Together these used 17 vCPU-minutes."]}}